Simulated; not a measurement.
{"formula": "In2O3", "crystal": "In2O3", "space_group": "Ia-3", "property": "how much a point defect lowers the lattice thermal conductivity", "of": {"defect": "S on O's site", "site": "48e (0.0954, 0.1402, 0.6321)", "charge": 6, "unpaired_electrons": 0, "masses_amu": {"S": 32.1, "O": 16.0}, "1e20_per_cm3_as_percent_of_the_atoms": 0.13}, "method": {"programs": "VASP 6.6.1, with our own scripts for the relaxations and force constants", "steps": ["The defect's spin and starting structure were taken from a separate search of ours in VASP, among several structures. By that search's energies in r²SCAN, set against HSE06's band edges, this is its stable charge for Fermi levels from 0 to 0.75 eV above the valence-band top, in a gap of 2.61 eV.", "The aim was to relax it in r²SCAN in supercells of 80 and 160 sites, and in HSE06 and PBEsol in 80, in a uniform background charge, and to take its force constants from moving the nearby atoms by ±0.02 Å, for its scattering of phonons. The runs have a cutoff of 420 eV and one k-point, away from Γ."], "sites_in_the_supercells": {"small": 80, "large": 160}}, "structure": {"host": {"cell_in_Å": {"r²SCAN": {"a": 10.176}, "HSE06": {"a": 10.151}, "PBEsol": {"a": 10.17}}, "sites_in_r²SCAN": [["In", "8a", 0.0, 0.0, 0.0], ["In", "24d", 0.2838, 0.0, 0.25], ["O", "48e", 0.0954, 0.1402, 0.6321]], "starting_structure": "a measured one from the Crystallography Open Database"}}, "notes": ["VASP prints its BRMIX warning once in a charged cell's first, rough run, since that starts from neutral atoms' density. That one is harmless."], "run_times": ["r²SCAN relaxation in VASP, 2 runs (80 atoms): 1,223 to 1,528 s each on 16 vCPUs (AMD EPYC, Intel Xeon).", "r²SCAN force constants in VASP, 8 runs (80 atoms): 1,873 to 2,951 s each on 16 vCPUs (AMD EPYC).", "the change in the force constants, and the supercell's stability: 3 s on 4 vCPUs (AMD EPYC)."]}